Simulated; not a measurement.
{"formula": "Ba2GaSbO", "space_group": "P2_1/m", "property": "spin–orbit splittings at the band edges", "method": {"name": "r²SCAN with spin–orbit coupling", "program": "dft", "known_error": "In our tests on 11 semiconductors with no atom heavier than tellurium, r²SCAN's split-off energies were typically 5% under the measured ones (in Carrier and Wei, arXiv:cond-mat/0403409), while its gaps are usually too narrow, and its spin splittings have had only one test against measurement (Sakano et al., arXiv:1205.3005)."}, "notes": ["The bands, and so the gap, were made self-consistent with spin–orbit coupling, with no atom moved.", "The crystal has an inversion, which with time reversal keeps every level twofold, so no band's spins are split.", "Coordinates of k are in the reciprocal axes of the conventional cell."], "caution": "The crystal's structure or ground state is in some doubt; see the notes after the results.", "structure": {"cell": {"a": 6.807, "b": 4.539, "c": 9.98, "beta": 104.46}, "sites": [["Ba", "2e", 0.1864, 0.25, 0.4088], ["Ba", "2e", 0.7045, 0.25, 0.9135], ["Ga", "2e", 0.649, 0.25, 0.3235], ["Sb", "2e", 0.1736, 0.25, 0.7881], ["O", "2e", 0.3729, 0.25, 0.2205]], "relaxed_in": "r²SCAN+rVV10", "starting_structure": "a calculated one from the Alexandria database"}, "values": {"r²SCAN_gap_without_the_coupling_eV": 0.35, "r²SCAN_gap_with_the_coupling_eV": 0.36, "valence_top_at": "near k = (0.5, 0.11, 0)", "conduction_bottom_at": "zone-boundary point k = (0.5, 0, −0.5)", "valence_spin_splitting_meV": 0, "valence_spin_splitting_coefficient_α_eV_Å": 0, "conduction_spin_splitting_meV": 0, "conduction_spin_splitting_coefficient_α_eV_Å": 0}, "ground_state": {"method": "r²SCAN+rVV10", "program": "dft", "energy_above_hull_meV_per_atom": 60, "magnetic_order": "none"}, "notes_on_the_results": {"notes": ["Without the coupling, neither edge is a threefold level that lies clear of the other bands, so no split-off energy is given.", "The remaining notes are on the crystal's structure and ground state.", "In r²SCAN+rVV10, a gap as narrow as this crystal's is often half the real one, or less."]}, "run_times": {"this_property": ["r²SCAN single point, 2 runs (10 atoms): 8 s (36 k-points) and 15 s (120 k-points) on 4 vCPUs (AMD EPYC).", "r²SCAN single point with band energies (10 atoms, 80 k-points, bands at 142 k-points): 12 s on 16 vCPUs (AMD EPYC).", "r²SCAN single point with band energies, 2 runs (10 atoms, 80 k-points): 14 s (bands at 17 k-points) and 17 s (bands at 38 k-points) on 4 vCPUs (AMD EPYC).", "r²SCAN+SOC single point with band energies (10 atoms, 50 k-points, with a search for the band edges over many further k-points): 18 s on 16 vCPUs (AMD EPYC).", "Together these used 12 vCPU-minutes."]}}